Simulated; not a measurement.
{"formula": "C10H14N2O3", "space_group": "P-1", "property": "Bader charges", "method": {"name": "r²SCAN+rVV10, with Bader's analysis of the density", "program": "our DFT code", "known_error": "In our tests on over 100 crystals, our DFT code's and VASP's mean charges of an element differed by 0.01 e in the median, and by about 0.3 e at most, in perchlorates, where our DFT code's match a calculation with all the electrons."}, "notes": ["Sites are numbered by element in the order of the structure's list, and are given only where an element's atoms differ by 0.05 e or more.", "A Bader charge is not an oxidation state: in a salt it's usually smaller, and in an alloy it also counts how the atoms share the space.", "Our own script averages the atoms' charges, and gives any maximum of the density on a bond between two like atoms of a non-metal or metalloid to those atoms.", "The remaining notes are on the crystal's structure and ground state.", "In a crystal of molecules, the gap in r²SCAN+rVV10 was typically 35 to 45% narrower than by G₀W₀ in our tests."], "structure": {"cell": {"a": 5.443, "b": 9.537, "c": 9.942, "alpha": 71.8, "beta": 85.56, "gamma": 82.93}, "sites": [["C", "2i", 0.0264, 0.0309, 0.2846], ["C", "2i", 0.0734, 0.7843, 0.9912], ["C", "2i", 0.1165, 0.2472, 0.0845], ["C", "2i", 0.1257, 0.6881, 0.139], ["C", "2i", 0.1589, 0.9957, 0.7921], ["C", "2i", 0.1615, 0.1486, 0.2235], ["C", "2i", 0.2059, 0.9041, 0.9297], ["C", "2i", 0.215, 0.6561, 0.5742], ["C", "2i", 0.3395, 0.6101, 0.7155], ["C", "2i", 0.4309, 0.4969, 0.287], ["H", "2i", 0.0347, 0.3687, 0.8105], ["H", "2i", 0.0627, 0.9567, 0.39], ["H", "2i", 0.0473, 0.7308, 0.5749], ["H", "2i", 0.1787, 0.7537, 0.2021], ["H", "2i", 0.1635, 0.5589, 0.551], ["H", "2i", 0.2125, 0.5561, 0.8016], ["H", "2i", 0.2883, 0.4907, 0.1004], ["H", "2i", 0.2805, 0.4408, 0.3532], ["H", "2i", 0.3065, 0.1696, 0.2813], ["H", "2i", 0.3465, 0.9286, 0.988], ["H", "2i", 0.3391, 0.7123, 0.4878], ["H", "2i", 0.3863, 0.7076, 0.7399], ["H", "2i", 0.4731, 0.585, 0.3272], ["H", "2i", 0.4852, 0.6194, 0.0774], ["O", "2i", 0.2395, 0.3595, 0.0289], ["O", "2i", 0.2628, 0.196, 0.6066], ["O", "2i", 0.4305, 0.1553, 0.8083], ["N", "2i", 0.2917, 0.1215, 0.7323], ["N", "2i", 0.3385, 0.5715, 0.1419]], "relaxed_in": "r²SCAN+rVV10", "starting_structure": "a measured one from the Crystallography Open Database"}, "values": {"mean_charges_e": {"C": 0.16, "H": 0.12, "O": -0.79, "N": -0.43}, "charges_of_unlike_sites_e": {"C1": -0.02, "C2": -0.02, "C3": 0.82, "C4": 0.28, "C5": 0.29, "C6": -0.03, "C7": -0.02, "C8": -0.03, "C9": 0.02, "C10": 0.28, "H1": 0.07, "H2": 0.09, "H3": 0.03, "H4": 0.08, "H5": -0.01, "H6": 0.02, "H7": 0.52, "H8": 0.05, "H9": 0.05, "H10": 0.12, "H11": 0.03, "H12": 0.01, "H13": 0.07, "H14": 0.51, "O1": -1.27, "O2": -0.54, "O3": -0.55, "N1": 0.26, "N2": -1.13}, "mean_basin_volumes_Å3": {"C": 9.2, "H": 5.6, "O": 16.2, "N": 9.0}}, "ground_state": {"method": "r²SCAN+rVV10", "program": "our DFT code", "energy_above_hull_meV_per_atom": 255, "magnetic_order": "none"}, "notes_on_the_results": {"notes": ["The basins leave out 2% of the cell, where the density is under 0.001 electrons per bohr³."]}, "run_times": {"this_property": ["Our DFT code, r²SCAN+rVV10 single point with Bader charges (58 atoms, 96 k-points): 30 s on 16 vCPUs (AMD EPYC)."]}}